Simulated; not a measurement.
{"formula": "Y4Ni2In5", "space_group": "P2/m", "property": "orbital make-up of the electronic states", "method": {"name": "r²SCAN, with Löwdin's projections of the states", "program": "our DFT code", "known_error": "In our tests on 61 crystals, our DFT code and VASP agreed within 0.05 eV on a centre and 1 point on a share nine times in ten, but another choice of orbitals often changes a share by 10 to 60% of itself, and typically moves a centre by 0.1 eV, or by 0.3 for an early metal's d and 0.7 for a metal's p."}, "notes": ["Our DFT code projects the states on free atoms' orbitals, made orthogonal by Löwdin's method, and our own script averages over energy, so counts and shares are approximate.", "A shell's centre is the mean energy of the middle 80% of its filled states, over all its element's atoms, and its marks are the means around their 10% and 90% points. Its count includes its share of the bonds, so a formally empty shell has one too.", "Energies are from the Fermi level, and states are counted down to −12 eV, or −17 for Y 4d, In 5s and In 5p. A shell may have gaps between its marks, so its centre is a mean and needn't be a level. Weight in a distant band can pull a mark far out, and the centre too.", "Densities of states are of both spins, and are converged to about 5%, except beside narrow peaks and in dips. Those at the Fermi level are averaged over about 0.1 eV, so beside a steep edge they take in its tail.", "The rest of the states lies in shells that aren't named, such as most elements' outer s, or in no orbital, as between the atoms. Most metals' empty p shells aren't projected on, so their neighbours' counts and shares take in part of that weight.", "The d shell of Y is wide enough to take in part of the neighbours' states, so its weight in the filled states and at the Fermi level can be too high.", "These states are calculated without spin–orbit coupling, which would split In 5p."], "structure": {"cell": {"a": 7.602, "b": 3.587, "c": 9.447, "beta": 94.28}, "sites": [["Y", "2m", 0.2826, 0, 0.5589], ["Y", "2m", 0.3243, 0, 0.1516], ["Ni", "2n", 0.4326, 0.5, 0.369], ["In", "1b", 0, 0.5, 0], ["In", "2n", 0.0515, 0.5, 0.3251], ["In", "2n", 0.3303, 0.5, 0.8487]], "relaxed_in": "r²SCAN", "starting_structure": "a calculated one from the Alexandria database"}, "values": {"filled_shells": {"Y 4d": {"electrons_per_atom": 2.2, "centre_eV": -2.05, "lower_mark_eV": -5.1, "upper_mark_eV": -0.3}, "Ni 3d": {"electrons_per_atom": 8.9, "centre_eV": -1.87, "lower_mark_eV": -2.6, "upper_mark_eV": -1.1}, "In 5s": {"electrons_per_atom": 1.1, "centre_eV": -5.61, "lower_mark_eV": -7.8, "upper_mark_eV": -2.3}, "In 5p": {"electrons_per_atom": 2.1, "centre_eV": -2.35, "lower_mark_eV": -6.1, "upper_mark_eV": -0.4}}, "states_at_the_fermi_level_per_eV_per_atom": 0.6, "mean_states_per_eV_per_atom_in_ranges_from_the_fermi_level": {"−1.5 to 0 eV": 0.78, "−0.3 to 0 eV": 0.62, "0 to 0.3 eV": 0.55, "0 to 1.5 eV": 0.54}, "shares_at_the_fermi_level_percent": {"Y 4d": 48, "In 5p": 30, "Ni 3d": 9, "In 5s": 3, "the rest": 10}, "states_at_the_fermi_level_per_eV_per_atom_of_its_element": {"Y 4d": 0.79, "Ni 3d": 0.3, "In 5s": 0.036, "In 5p": 0.4}}, "ground_state": {"method": "r²SCAN", "program": "our DFT code", "energy_above_hull_meV_per_atom": 55, "magnetic_order": "none"}, "notes_on_the_results": {"notes": ["Within 1.5 eV of the Fermi level the density of states, per eV and atom and averaged over about 0.1 eV, is highest (1.38) at the lower end of that range. Within 1.5 eV of the Fermi level it is lowest (0.41) at the upper end of that range."]}, "run_times": {"this_property": ["Our DFT code, r²SCAN single point with density of states (11 atoms, 200 k-points, 1,134-point k-mesh for the density of states): 61 s on 16 vCPUs (AMD EPYC)."]}}